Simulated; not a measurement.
{"formula": "Rb(H2SO4)(HSO4)", "space_group": "P2_1/c", "property": "refractive index and optical absorption", "method": {"name": "r²SCAN by independent particles, moved to HSE06's gap, without excitons, local fields, phonons or spin–orbit coupling", "program": "dft", "known_error": "In our tests on 54 crystals with direct gaps over 1.2 eV, it missed the refractive index measured below the gap by 3% on average, while Abbe numbers were about a quarter too high, and absorption near the edge was often only half the measured."}, "notes": ["The onsets share the error of HSE06's gap. In our tests on 19 crystals other than halides to which it gave over 6 eV, HSE06 missed the measured gap, mostly an edge of absorption, by 0.65 eV on average, and was usually too narrow.", "The remaining notes are on the crystal's structure and ground state.", "The gap in r²SCAN is typically 20 to 30% too narrow, by our tests."], "values": {"refractive_index_at_long_wavelengths": 1.52, "electronic_permittivity": 2.3, "refractive_index_at_589_nm": 1.53, "refractive_index_at_589_nm_by_polarisation": {"at 42° from a": 1.5, "along b": 1.53, "at 38° from c": 1.54}, "birefringence_at_long_wavelengths": 0.041, "birefringence_at_589_nm": 0.042, "abbe_number": 88, "onset_of_direct_absorption_at_1_per_μm_eV": 8.97, "onset_above_band_gap_eV": 1.24, "onset_of_direct_absorption_at_10_per_μm_eV": 9.8, "direct_absorption_at_589_nm_per_μm": 0, "efficiency_of_an_ideal_solar_cell_0.5_μm_thick_by_direct_absorption_percent": 0.0}, "structure": {"cell": {"a": 7.361, "b": 12.419, "c": 7.914, "beta": 93.5}, "sites": [["Rb", "4e", 0.218, 0.0609, 0.1634], ["H", "4e", 0.1055, 0.7455, 0.6003], ["H", "4e", 0.33, 0.544, 0.113], ["H", "4e", 0.4747, 0.6549, 0.7574], ["S", "4e", 0.2466, 0.1124, 0.6792], ["S", "4e", 0.2526, 0.6984, 0.3222], ["O", "4e", 0.1056, 0.0734, 0.7804], ["O", "4e", 0.0861, 0.699, 0.1894], ["O", "4e", 0.178, 0.6526, 0.4728], ["O", "4e", 0.218, 0.2085, 0.5819], ["O", "4e", 0.2975, 0.0244, 0.5492], ["O", "4e", 0.3129, 0.69, 0.8477], ["O", "4e", 0.3942, 0.6316, 0.2538], ["O", "4e", 0.418, 0.122, 0.8023]], "relaxed_in": "r²SCAN", "starting_structure": "a calculated one from the Materials Project"}, "ground_state": {"method": "r²SCAN", "program": "dft", "energy_above_hull_meV_per_atom": 0, "magnetic_order": "none"}, "notes_on_the_results": {"notes": ["Every transition is moved up by 1.15 eV, which makes the least direct gap 7.75 eV, as in HSE06. That is also its band gap, to within 0.02 eV.", "The transition across r²SCAN's least direct gap, at Γ, is forbidden or nearly so: its Kane energy 2|p|²/m is under 0.01 eV. The first transition at that point whose mean Kane energy is 1 eV or more lies 1.73 eV higher.", "Direct absorption that is under 1 per μm, but can still matter in a thick piece, begins at the least direct gap of 7.75 eV.", "Some polarisation reaches 1 per μm at 8.85 eV, and at 9.07 eV all of them do, a spread of 0.22 eV. The first polarisation lies along b and the last at 21° from a, 90° apart.", "Up to 15 eV, the mean ε₂, smoothed by 0.1 eV, has a peak of 3.4 at 11.4 eV."]}, "run_times": {"this_property": ["HSE06 single point with band energies (56 atoms, 8 k-points, bands at 5 k-points): 24 s on 32 vCPUs (AMD EPYC).", "r²SCAN single point with independent-particle optics (56 atoms, 24 k-points, 324 bands, k·p interpolation between the k-points): 70 s on 16 vCPUs (AMD EPYC).", "r²SCAN single point with independent-particle optics (56 atoms, 24 k-points, 1 k-point for the optics, 119 empty bands): 33 s on 16 vCPUs (AMD EPYC).", "Together these used 40 vCPU-minutes."]}}